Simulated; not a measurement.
{"title": "Diffusion of Ca through Ti₂AlC, by Al vacancies", "series": ["Ca in conducting carbides, on a metal's site", "Guests in Ti₂AlC, on the Al site"], "method": "Plane-wave PAW DFT in our DFT code, in a neutral periodic cell of the ideal crystal, of fixed size, at 0 K, with no zero-point energy or spin–orbit coupling. The learned potential PET-OMat-S 1.0 proposed starting structures, and gives none of the values. r²SCAN relaxed them with quicker settings: a 2×2×2 k-mesh, a smearing of 0.2 eV, coarser grids, larger cores for a host's late metals, and plane waves that fade out around 390 eV. r²SCAN's energies are single points at those structures, on a 6×6×5 mesh (interpolated from a coarser one) with that cutoff at 390 eV and a search for lower electronic and magnetic states, and are extrapolated from a smearing of 0.1 eV to none. PBEsol, RPBE and optB86b-vdW gave single points on the coarse mesh, with spin only where r²SCAN has moments and with those structures stretched to each one's own lattice, and take r²SCAN's correction for the mesh.", "search": "The potential found 7 forms and tried 29 paths between them. r²SCAN then made 5 relaxations, screened the saddles that could matter by single points, and made 3 climbing-image elastic bands, from bent starts. No saddle's vibrations were calculated. The search allows one vacancy, within 6.1 Å of the guest, and at most one host atom on a wrong site, so it leaves out clusters of vacancies. This is diffusion through the perfect lattice, while in a real film grain boundaries are often much faster.", "definitions": "The migration barrier is the highest saddle of the lowest path found on which the guest can travel without end, over the defect's lowest form. The pair has to travel as a whole, so the vacancy must also get round the guest, or leave it and come back. A binding energy is positive where the two attract. The activation energies are the highest saddle over the lone guest on its site, with and without the cost of making the vacancy, and hold at low temperature while few guests are paired. But where a vacancy costs less than the binding energy, most guests on these sites are paired in equilibrium, so the one with equilibrium vacancies counts from the pair, and equals the migration barrier. Clusters aren't allowed for. A guest that prefers another sort of site has to pay that difference too. A removed host atom joins its own pure element (hexagonal close-packed Ti; face-centred cubic Al; diamond), so energies for different sites aren't for one equilibrium. A relaxation volume is by how much the defect would swell the crystal at a fixed shape (which the bulk modulus also assumes), and directions are on the conventional cell's three axes.", "known_errors": "Against measurements, the main method's activation energies with equilibrium vacancies, taken at a pure element's chemical potential or midway between the two and not at these records' narrower limits, were 51% off on average (2.25 eV, and at worst 101% too high, for Mo in MoSi₂) for 10 cases in TiC, ZrC, NbC, NiAl, MoSi₂, TiSi₂, CoSi₂ and TiN, and 9 were too high. That misses our mark for the values. The other functionals erred alike. The cell's size and the search's limits explain a part. The rest, which wasn't tested, is probably that real samples are off stoichiometry, and diffuse by clusters of defects or along boundaries. So diffusion in a real film may be many decades faster. The barrier wasn't checked apart from the other terms. In tests, a final mesh 1.6 times as dense moved 9 barriers by 0.01 eV on average (0.4% of their size, and 0.03 eV at most), and 21 vacancies' formation energies by 0.03 eV on average (1.4% of their size, and 0.13 eV at most). Cells of twice the size moved 14 barriers by 0.09 eV on average (3.0% of their size, and 0.39 eV at most), and 12 vacancies' formation energies by 0.07 eV on average (2.3% of their size, and 0.29 eV at most). VASP in our DFT code's place moved 7 barriers by 0.01 eV on average (0.3% of their size, and 0.02 eV at most), and 4 vacancies' formation energies by 0.01 eV on average (0.3% of their size, and 0.02 eV at most). The search can miss a lower path or form. Of 53 routes that a test searched again, twice as hard and with other potentials, 4 ended with a saddle or a resting form over 0.1 eV lower, and 2 with one that much higher, by up to 23% of the barrier. Binding energies are less sure in proportion. The denser mesh moved 7 of them by 0.03 eV on average (9% of their size, and 0.06 eV at most), and the larger cells moved 10 by 0.04 eV (10%, and 0.14 eV at most).", "doubts": ["Some of these results are doubtful; see the notes after them."], "host": {"name": "Ti₂AlC", "structure": "layered MAX phase", "space_group": "P6_3/mmc (194)", "r²SCAN lattice constants, Å": [3.055, 3.055, 13.717], "r²SCAN bulk modulus, GPa": 147, "supercell": "128 sites, at least 12.22 Å from their images", "formation energy, eV per atom": {"r²SCAN": -0.83, "PBEsol": -0.77, "RPBE": -0.74, "optB86b-vdW": -0.77}, "r²SCAN mean Bader charges, e": {"Ti": 1.45, "Al": -0.82, "C": -2.07}}, "values": {"migration barrier, eV": {"r²SCAN": 0.86, "PBEsol": 0.82, "RPBE": 0.77, "optB86b-vdW": 0.79}, "vacancy's formation energy, eV": {"against pure Al": {"r²SCAN": 3.05, "PBEsol": 3.01, "RPBE": 2.76, "optB86b-vdW": 3.0}}, "activation energy with equilibrium vacancies, eV": {"against pure Al": {"r²SCAN": 3.88, "PBEsol": 3.82, "RPBE": 3.53, "optB86b-vdW": 3.79}}, "binding energy of the lowest pair, eV": {"r²SCAN": 0.02, "PBEsol": 0.01, "RPBE": 0.0, "optB86b-vdW": 0.0}, "activation energy at a fixed concentration of vacancies, eV": {"r²SCAN": 0.83, "PBEsol": 0.8, "RPBE": 0.77, "optB86b-vdW": 0.79}, "r²SCAN binding energy of a pair 5.29 Å apart, eV": -0.01, "the path's highest hop that moves the guest": {"in which": "the guest moves 2.79 Å", "its top over the lowest pair, eV": {"r²SCAN": 0.4, "PBEsol": 0.4, "RPBE": 0.42, "optB86b-vdW": 0.41}}, "directions": "That barrier is for travel within the (0 0 1) plane or any equivalent. No way in all three dimensions was established. A vacancy that goes further than 6.1 Å from the guest wasn't tried, and might open more directions at that barrier.", "agreement": "r²SCAN, PBEsol, RPBE and optB86b-vdW put the migration barrier from 0.77 to 0.86 eV, a spread of 10% of r²SCAN's value."}, "rates": {"about": "Each is log₁₀ of a rate in s⁻¹, as ν exp(−E/kT) with that functional's energy. ν is 3.8 THz, the frequency in a sine-shaped well of the limiting hop's r²SCAN height, length and mass. That leaves out the entropy and the number of equivalent hops, which can add two or more decades, and an error of 0.1 eV is 0.75 decades at 400 °C.", "one pair's passages over the highest saddle": {"100 °C": {"r²SCAN": 1.0, "PBEsol": 1.6, "RPBE": 2.1, "optB86b-vdW": 1.9}, "400 °C": {"r²SCAN": 6.2, "PBEsol": 6.5, "RPBE": 6.8, "optB86b-vdW": 6.6}, "800 °C": {"r²SCAN": 8.6, "PBEsol": 8.7, "RPBE": 8.9, "optB86b-vdW": 8.9}}}, "the lowest form, in r²SCAN": {"form": "The guest is on a site of Al, 0.13 Å from its centre. Empty site: Al (2.9 Å from the guest).", "guest's nearest atoms' distances, Å": {"Ti": [2.91, 2.91, 2.97, 2.97, 3.03, 3.03], "Al": [3.13, 3.16, 3.19, 3.19, 3.24]}, "guest's Bader charge, e": 0.98, "guest's Bader volume, Å³": 14.8, "guest's moment, μB": 0.0, "relaxation volume, Å³": 10.1, "atoms around the guest (x y z from it, Å)": "Ti 1.51 -0.76 -2.37; Ti 1.51 -0.76 2.37; Ti -1.65 -0.80 -2.33; Ti -1.65 -0.80 2.34; Ti -0.07 1.92 -2.34; Ti -0.07 1.92 2.34; Al -1.75 -2.60 0.00; Al 3.16 0.10 0.00; Al 1.45 2.84 0.00; Al -3.19 0.07 0.00; Al -1.60 2.82 0.00"}, "the highest saddle, in r²SCAN": {"on a hop in which": "an atom of Al moves 3.19 Å", "that atom's nearest atoms' distances, Å": {"Al": [2.59, 2.96], "Ti": [2.68, 2.69, 3.02, 3.03, 3.1, 3.11]}, "guest's nearest atoms' distances, Å": {"Ti": [2.87, 2.87, 2.98, 2.98, 3.1, 3.1], "Al": [3.11, 3.16, 3.23, 3.23, 3.28]}, "guest's Bader charge, e": 1.02, "guest's Bader volume, Å³": 14.6, "guest's moment, μB": 0.05, "relaxation volume, Å³": 12.3, "atoms around the guest (x y z from it, Å)": "Ti 1.45 -0.66 -2.39; Ti 1.45 -0.66 2.39; Ti -1.69 -0.68 -2.35; Ti -1.69 -0.68 2.35; Ti -0.12 2.03 -2.34; Ti -0.12 2.03 2.34; Al -1.72 -2.59 0.00; Al 3.14 0.29 0.00; Al -3.22 0.19 0.00; Al 1.38 2.92 0.00; Al -1.60 2.86 0.00"}, "path": {"about": "Energies here are r²SCAN's with the quicker settings, over form A, which is the lowest with the final ones. These hops can be repeated without end, and each round advances the guest by 2.65 Å along [1 -1 0] on average.", "forms": {"A": {"energy, eV": 0.0, "form": "The guest is on a site of Al, 0.13 Å from its centre. Empty site: Al (2.9 Å from the guest)."}, "B": {"energy, eV": 0.03, "form": "The guest is on a site of Al, 0.02 Å from its centre. Empty site: Al (5.3 Å from the guest)."}, "C": {"energy, eV": 0.05, "form": "The guest is on a site of Al, 0.0 Å from its centre. Empty site: Al (5.3 Å from the guest)."}}, "hops": [{"from": "A", "to": "B", "in which": "an atom of Al moves 3.19 Å", "top, eV": 0.81}, {"from": "B", "to": "A", "in which": "an atom of Al moves 3.19 Å", "top, eV": 0.81}, {"from": "A", "to": "C", "in which": "an atom of Al moves 3.05 Å", "top, eV": 0.71}, {"from": "C", "to": "A", "in which": "an atom of Al moves 3.05 Å", "top, eV": 0.71}, {"from": "A", "to": "A", "in which": "the guest moves 2.79 Å", "top, eV": 0.38}]}, "notes_on_the_results": {"doubts": ["The final run for the lowest pair fell 0.15 eV into another electronic or magnetic state, and the atoms weren't relaxed again.", "The final run for the highest saddle fell 0.10 eV into another electronic or magnetic state, and the atoms weren't relaxed again.", "The final run for another saddle fell 0.10 eV into another electronic or magnetic state, and the atoms weren't relaxed again."]}, "run_times": ["r²SCAN relaxation of the perfect supercell, in our DFT code (128 atoms): 74 s on 16 vCPUs (AMD EPYC).", "r²SCAN single points at the full cutoff, on the fine mesh with a search for lower electronic states, and on the coarse mesh, in our DFT code, 2 runs (127 to 128 atoms): 352 to 357 s each on 32 vCPUs (AMD EPYC).", "single points in PBEsol, RPBE, optB86b-vdW, in our DFT code, 2 runs (127 to 128 atoms): 167 to 175 s each on 8 vCPUs (AMD EPYC).", "relaxations of a reference crystal or molecule in each functional, in our DFT code, 10 runs (1 to 8 atoms): 4 to 49 s each on 8 vCPUs (AMD EPYC, Intel Xeon, Intel Xeon 6975P-C).", "a search for forms and paths with the learned potential PET-OMat-S 1.0, which only proposes structures (127 atoms): 492 s on 8 vCPUs (AMD EPYC).", "a stretch of the search for the lowest path, which is many r²SCAN relaxations and elastic bands, in our DFT code (127 atoms): 65 s on one H100.", "r²SCAN single points at the full cutoff, on the fine mesh with a search for lower electronic states, and on the coarse mesh, in our DFT code, 6 runs (127 to 128 atoms): 82 to 163 s each on one H100.", "single points in PBEsol, RPBE, optB86b-vdW, in our DFT code, 2 runs (127 to 128 atoms): 35 to 130 s each on one H100.", "a search for single sites' forms with the learned potential PET-OMat-S 1.0, which only proposes structures, 2 runs (127 to 128 atoms): 47 to 171 s each on 4 vCPUs (AMD EPYC, Intel Xeon).", "r²SCAN relaxations of one site, in our DFT code, 2 runs (127 to 128 atoms): 98 to 99 s each on 8 vCPUs (AMD EPYC, AMD EPYC 9755)."]}